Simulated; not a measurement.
{"subject": "Diffusion of one Mo adatom on Al(111) with W in a quarter of its top layer", "series": ["Adatoms on Al(111) with W in a quarter of its top layer, in which the adatom changes", "Mo adatoms on Al(111), with a solute in a quarter of its top layer, in which the solute changes"], "substrate": "The cell has Al₆₀W₄ and one adatom, in 11.28 × 11.28 Å at 60°, and is 22.4 Å high. It was cut from the fcc crystal (a = 3.990 Å in r²SCAN+rVV10), with close-packed rows along x, and its lowest 32 atoms are held. The added element's arrangement is a chosen model, p(2×2), and wasn't compared with others, such as mixed, clustered or misfitted ones. The clean slab was relaxed in each semilocal method, also from one random shake, which found nothing lower by over 0.02 eV. No other reconstruction was tried, whatever the real face does.", "method": {"r²SCAN+rVV10": "Plane-wave PAW in the DFT code, with a cutoff of 450 eV (the middle of a smooth one), 3 × 3 k-points centred on Γ, Gaussian smearing of 0.15 eV extrapolated to zero, and a dipole correction. Spin is collinear, with a free moment. Each site and saddle is converged to 0.03 eV/Å on DFT's own forces, and each saddle's DFT curvature along its path is negative or nearly zero, unless a doubt says otherwise. Forces had an SCF tolerance of 1e-6 eV an atom, which is looser than the default. Each energy had the default, and the program's search for lower electronic states.", "PBEsol": "Converged in the same way at its own lattice constant (+0.6%), with a cutoff of 420 eV. r²SCAN+rVV10's points didn't give its barriers, so it had a search of its own, from those paths.", "RPBE": "Converged in the same way at its own lattice constant (+1.9%), with a cutoff of 420 eV. Its points began at r²SCAN+rVV10's, and it had no search of its own for other sites or paths.", "search": "The learned potential PET-MAD-S v1.6.0 and then PET-OMat-S v1.0.0, corrected to this case's 34 r²SCAN+rVV10 points, proposed the structures. From 9 unlike places it found 2 sites and traced 1 path between sites, and 1 exchange with one surface atom, of which DFT followed the lowest if it came within about 0.6 eV of the hops. Every energy here is DFT's, but which sites a saddle joins, and the stability of each point in other directions, rest on that corrected potential.", "left_out": "The energies have no zero-point or thermal part, and no spin–orbit coupling. The cell is neutral, and the surface has no defects but those named."}, "known_errors": ["No measurement on a strained, capped, alloyed or partly covered metal was compared. Against 87 measured barriers on flat faces, mostly of metals, r²SCAN+rVV10's median error is 26% (0.08 eV), more often too high than too low, which misses our mark of 20%. Between cases that share an adatom or a substrate and differ by over 0.1 eV, it has the right order in 169 of 186 pairs, with a mean error of 47% of the mean difference. The measurements have errors too, and those of different laboratories sometimes differ severalfold. On the 67 that all three have, the median errors are 25% in r²SCAN+rVV10, 26% in PBEsol and 19% in RPBE.", "Against 26 measured adsorption energies of metal atoms, nearly all on metals, r²SCAN+rVV10's median error is 26% (0.53 eV; always guessing the measured median gives 15%), and it binds too strongly in 21. That misses our mark of 10%.", "A harder search from other starts, begun on another potential, was made for 24 random cases of this sort. It changed none of 31 barriers by over 0.03 eV, and 2 more had a value in only one of the searches. Rearranged structures are only met by chance, and it met one over 0.1 eV below the usual search's lowest in 1 of those cases. In one its lowest site was 1.6 eV (20%) higher.", "In 15 random cases on flat metals, two more layers with a finer k-mesh and more vacuum changed barriers by a mean of 0.01 eV (2% of their mean size) and at most 0.03 eV, and adsorption energies by a mean of 0.04 eV (1% or less of their mean size) and at most 0.14 eV. In 1 case the larger cell gave no barrier. In one more the two cells' lowest sites were unlike structures, 2.8 eV apart.", "In 11 random cases on flat metals, a wider cell changed barriers by a mean of 0.01 eV (3% of their mean size) and at most 0.07 eV, and adsorption energies by a mean of 0.04 eV (1% of their mean size) and at most 0.11 eV. In one more the two cells' lowest sites were unlike structures, 1.1 eV apart."], "meanings": "An adsorption energy is from the clean slab and the free atom, and is negative where the atom binds. A barrier for hopping is the highest saddle on the lowest route that was found from the adatom's lowest site to a copy of it, less that site's energy. A structure counts as rearranged, and not as a site, if an atom of the slab has left its place, or if the adatom lies over 2 Å below where it would touch the slab from above (by covalent radii). In an exchange the adatom takes a surface atom's place, and that atom becomes the adatom. Its barrier also counts from the lowest site.", "doubts": ["Some of these results are doubtful; see the notes after them."], "energies_eV": {"barrier for hopping, in the easiest direction": {"r²SCAN+rVV10": 1.704, "PBEsol": 2.376, "RPBE": 2.189}, "barrier for exchange with a surface atom": {"r²SCAN+rVV10": 0.866, "RPBE": 0.845}, "adsorption energy": {"r²SCAN+rVV10": -3.752, "PBEsol": -5.205, "RPBE": -4.051}, "energy after an exchange, from the adatom's lowest site": {"r²SCAN+rVV10": -1.782}}, "not_found": ["PBEsol has no barrier for exchange with a surface atom, as it didn't converge on a saddle at the top of the path."], "agreement_between_methods": ["The barrier for hopping spans 0.672 eV among these 3 methods, or 32% of their mean size.", "The adsorption energy spans 1.453 eV among these 3 methods, or 34% of their mean size.", "Of the easiest hop and exchange, exchange is lower in r²SCAN+rVV10 and RPBE.", "They agree on the sign of each energy that more than one of them gives."], "rates_per_second": {"about": "At 25, 100, 250 and 400 °C, for crossing one copy of that saddle from the site that its barrier counts from, by transition-state theory with no tunnelling or recrossing. Every method takes r²SCAN+rVV10's prefactors, which treat the adatom alone, on a held slab, as a quantum harmonic oscillator. The prefactors haven't been checked against measurements, and an error of 0.1 eV in a barrier changes a rate 49-fold at 25 °C and 5.6-fold at 400 °C.", "hopping, in the easiest direction": {"prefactor": "1.1e13, 1.1e13, 1.1e13, 1.1e13 (from vibrations of 3.5, 4.6 and 6.3 THz at the site, and 2.5 and 3.8 THz across the saddle)", "r²SCAN+rVV10": "1.8e-16, 1.1e-10, 4.1e-4, 1.9e0", "PBEsol": "7.7e-28, 8.9e-20, 1.4e-10, 1.7e-5", "RPBE": "1.1e-24, 3.0e-17, 8.8e-9, 4.4e-4", "fastest_over_slowest": "2.3e11, 1.2e9, 3.0e6, 1.1e5"}, "exchange with a surface atom": {"prefactor": "1.1e13, 1.1e13, 1.1e13, 1.1e13 (assumed to be that for hopping in the easiest direction, so these rates may be tenfold off or more)", "r²SCAN+rVV10": "2.6e-2, 2.2e1, 4.9e4, 3.5e6", "RPBE": "5.8e-2, 4.2e1, 7.8e4, 5.0e6", "fastest_over_slowest": "2.3, 1.9, 1.6, 1.4"}}, "routes_in_r²SCAN+rVV10": {"barrier for hopping, in the easiest direction": "Routes of this height span the whole plane. On the corrected potential one of them has 2 moves, of 3.1 and 3.1 Å, and advances by (2.8, -4.9) Å.", "barrier for exchange with a surface atom": "On the corrected potential the Al atom that is pushed out ends 3.6 Å from where the adatom was."}, "sites_and_saddles_in_r²SCAN+rVV10": {"lowest site": {"nearest_neighbours_A": "1 W at 2.33", "height_over_the_clean_slab's_outermost_atom_A": 1.07, "most_displaced_atom_of_the_slab": "W, by 0.92 Å, with its neighbours 1 Mo at 2.33 Å", "adatom's_Hirshfeld_moment_muB": 0.93, "cell's_moment_muB": 1.31, "change_in_the_work_function_eV": -0.17, "atoms_around_the_adatom_A": "Mo 0.00 0.00 0.00; W 0.00 -1.73 -1.56; Al -1.54 1.82 -0.86; Al 1.54 1.82 -0.86; Al -2.65 -0.84 -1.06; Al 2.65 -0.84 -1.06; Al 0.00 0.64 -2.92; Al -1.53 -3.60 -0.80; Al 1.54 -3.60 -0.80"}, "saddle of the hop": {"energy_over_the_lowest_site_eV": 1.704, "place": "0.3 Å from a bridge", "nearest_neighbours_A": "2 Al at 2.62, 1 Al at 2.81, 1 W at 3.60", "height_over_the_clean_slab's_outermost_atom_A": 2.04, "most_displaced_atom_of_the_slab": "Al, by 0.13 Å", "adatom's_Hirshfeld_moment_muB": 4.06, "cell's_moment_muB": 3.83, "change_in_the_work_function_eV": -0.41, "adatom's_rough_share_of_the_motion_along_the_path": 0.85, "atoms_around_the_adatom_A": "Mo 0.00 0.00 0.00; Al -1.48 0.36 -2.14; Al 1.48 0.36 -2.13; Al 0.00 -2.04 -1.93; W 0.00 2.77 -2.30; W -2.84 -2.09 -2.33; W 2.85 -2.09 -2.34"}, "saddle of the exchange": {"energy_over_the_lowest_site_eV": 0.866, "nearest_neighbours_A": "1 W at 2.38", "height_over_the_clean_slab's_outermost_atom_A": 0.74, "most_displaced_atom_of_the_slab": "Al, by 1.69 Å, with its neighbours 1 W at 2.54, 1 Mo at 2.57 Å", "adatom's_Hirshfeld_moment_muB": 1.63, "cell's_moment_muB": 1.89, "change_in_the_work_function_eV": 0.03, "adatom's_rough_share_of_the_motion_along_the_path": 0.64, "atoms_around_the_adatom_A": "Mo 0.00 0.00 0.00; W 1.57 1.37 -1.15; Al -2.17 1.14 -0.68; Al -0.83 -2.35 0.63; Al -0.41 0.24 -2.75; Al 2.33 -1.36 -0.74; Al -0.42 3.39 -0.83; Al -3.15 -1.41 -0.74; Al 0.91 -2.21 -3.14; Al 0.98 -3.80 -0.82; Al 2.39 0.10 -3.22; Al 4.01 1.06 -0.47; Al -1.84 -2.21 -3.05"}, "end of the exchange": {"energy_over_the_lowest_site_eV": -1.782, "nearest_neighbours_A": "1 Al at 2.55, 1 Al at 2.61, 1 W at 2.66, 1 Al at 2.67, 1 Al at 2.69, 1 Al at 2.71, 1 Al at 2.72", "height_over_the_clean_slab's_outermost_atom_A": -0.26, "most_displaced_atom_of_the_slab": "Al, by 2.21 Å, with its neighbours 1 W at 2.54, 1 Mo at 2.55 Å", "place": "in the place of the atom that it pushed out", "adatom's_Hirshfeld_moment_muB": 0.0, "change_in_the_work_function_eV": 0.03, "atoms_around_the_adatom_A": "Mo 0.00 0.00 0.00; Al -0.84 -1.49 1.89; Al -0.15 1.49 -2.14; W 1.37 2.28 -0.05; Al 1.28 -0.98 -2.13; Al 2.66 -0.24 0.30; Al -1.54 2.21 0.27; Al -1.50 -1.03 -2.03; Al 1.22 -2.52 0.19; Al -2.82 -0.20 0.23; W -1.65 -2.93 -0.05; Al 2.72 1.43 -2.12; Al -2.94 1.44 -2.10; Al -0.11 -3.44 -2.12"}}, "in_the_other_searches": {"PBEsol": {"lowest site": {"nearest_neighbours_A": "1 W at 2.33", "size_of_the_adatom's_moment_muB": 0.2}, "saddle of the easiest hop": {"nearest_neighbours_A": "1 Al at 2.35, 2 W at 2.77", "size_of_the_adatom's_moment_muB": 0.0}}}, "clean_surface": {"work_function_eV": {"r²SCAN+rVV10": 4.23, "PBEsol": 4.22, "RPBE": 4.03}, "top_layer's_d_band_centre_from_the_Fermi_level_eV": {"r²SCAN+rVV10": {"W": -0.16}}}, "free_atom": {"moment_muB": {"r²SCAN+rVV10": 6.0, "PBEsol": 6.0, "RPBE": 6.0}}, "notes_on_the_results": {"doubts": ["r²SCAN+rVV10 converged on a lower saddle than the one given, which the search's last paths don't include, so it may have missed a lower route.", "PBEsol converged on a lower saddle than the one given, which the search's last paths don't include, so it may have missed a lower route.", "At the lowest site one of the slab's atoms has moved by 0.9 Å, so the adatom is partly embedded or the surface has buckled under it."]}, "run_times": ["r²SCAN+rVV10 relaxation of a bulk metal in the DFT code (1 atoms): 7 s on 8 vCPUs (AMD EPYC).", "r²SCAN+rVV10 relaxation of a clean slab (64 atoms): 204 s on 16 vCPUs (AMD EPYC).", "search for sites and paths on the learned potential PET-MAD-S v1.6.0 (65 atoms): 435 s on 8 vCPUs (Intel Xeon).", "r²SCAN+rVV10 single points that steer the search in the DFT code, 11 runs (65 atoms): 10 to 22 s each on one H100.", "search for sites and paths on the learned potential PET-OMat-S v1.0.0, corrected to the DFT points so far, 11 runs (65 atoms): 148 to 465 s each on 8 vCPUs (AMD EPYC, Intel Xeon).", "r²SCAN+rVV10 points that settle a minimum, and its search for lower states, in the DFT code, 4 runs (65 atoms): 29 to 57 s each on one H100.", "r²SCAN+rVV10 points that settle a saddle, and its search for lower states, in the DFT code, 3 runs (65 atoms): 27 to 53 s each on one H100.", "r²SCAN+rVV10 single point of a clean slab, with the search for lower states, in the DFT code (64 atoms): 26 s on one H100.", "r²SCAN+rVV10 states of a free atom in the DFT code (1 atoms): 25 s on 8 vCPUs (AMD EPYC).", "r²SCAN+rVV10 single points for the adatom's vibrations in the DFT code, 2 runs (65 atoms): 23 to 34 s each on one H100.", "PBEsol relaxation of a bulk metal in the DFT code (1 atoms): 5 s on 8 vCPUs (AMD EPYC).", "PBEsol relaxation of a clean slab, 2 runs (64 atoms): 8 to 16 s each on one H100.", "PBEsol single point of a clean slab, with the search for lower states, in the DFT code (64 atoms): 17 s on one H100.", "PBEsol states of a free atom in the DFT code (1 atoms): 10 s on 8 vCPUs (AMD EPYC).", "PBEsol points that settle a minimum, and its search for lower states, in the DFT code, 3 runs (65 atoms): 33 to 39 s each on one H100.", "PBEsol points that settle a saddle, and its search for lower states, in the DFT code, 5 runs (65 atoms): 29 to 52 s each on one H100.", "PBEsol single points that steer the search in the DFT code, 5 runs (65 atoms): 9 to 14 s each on one H100.", "RPBE relaxation of a bulk metal in the DFT code (1 atoms): 6 s on 8 vCPUs (AMD EPYC).", "RPBE relaxation of a clean slab, 2 runs (64 atoms): 8 to 15 s each on one H100.", "RPBE single point of a clean slab, with the search for lower states, in the DFT code (64 atoms): 15 s on one H100.", "RPBE states of a free atom in the DFT code (1 atoms): 9 s on 8 vCPUs (AMD EPYC).", "RPBE points that settle a minimum, and its search for lower states, in the DFT code (65 atoms): 22 s on one H100.", "RPBE points that settle a saddle, and its search for lower states, in the DFT code, 2 runs (65 atoms): 29 to 33 s each on one H100."]}